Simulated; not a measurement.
{"formula": "IrSi3", "space_group": "P6_3mc", "property": "relaxed structure and ground state", "method": {"name": "rVV10", "program": "VASP 6.6.1", "in_general": "The crystal is relaxed with density functional theory in VASP, a plane-wave PAW code, using rVV10, a nonlocal van der Waals functional, with spin. DFT starts from a learned potential's guess (PET-MAD or PET-OMat) where that lies near the starting structure, and from the starting structure too where the guess goes far. A few collinear magnetic orders are tried wherever a moment survives, and the relaxation keeps the starting symmetry unless such an order lowers it. All this is at 0 K, for perfectly ordered crystals, without zero-point energy, spin–orbit coupling or a Hubbard U. VASP gives the energies, forces and stresses, and our own optimiser moves the atoms and the cell, with the stress corrected for the finite cutoff."}, "structure": {"cell": {"a": 4.803, "c": 6.573}, "sites": [["Ir", "2b", "1/3", "2/3", 0], ["Si", "6c", 0.1668, 0.8332, 0.3188]], "relaxed_in": "rVV10", "starting_structure": "a calculated one from the Materials Project", "before_relaxation": {"space_group": "P6_3mc", "cell": {"a": 4.778, "c": 6.423}, "sites": [["Ir", "2b", "1/3", "2/3", 0], ["Si", "6c", 0.1673, 0.8327, 0.3268]]}}, "values": {"volume_Å3_per_atom": 16.41, "density_g_per_cm3": 6.99, "formation_energy_eV_per_atom": 0.177, "band_gap_eV": 0.0, "magnetic_order": "none"}, "notes_on_the_results": {"notes": ["Relaxed IrSi₃: space group P6_3mc, 8 atoms in the primitive cell, 16.41 Å³ per atom, 6.99 g/cm³", "Neighbours: Ir has 9 Si (3 at 2.51 and 6 at 2.68 Å). Si has 4 Si at 2.40 Å and 3 Ir (1 at 2.51 and 2 at 2.68 Å).", "Formation energy: 0.177 eV per atom, from fcc Ir (space group Fm-3m) and Si (space group Fd-3m).", "Magnetism: no moments survive from a start with parallel spins.", "Band gap (rVV10): none, so it is a metal. The density of states at the Fermi level, averaged over about 0.1 eV, is 0.78 per eV per atom."]}, "run_times": {"this_calculation": ["The learned potential PET-MAD, first guess at the structure, which DFT may not use (8 atoms): 11 s on 4 vCPUs (Intel Xeon).", "VASP, rVV10 single point, 2 runs (8 atoms): 23 s (48 k-points, spin-polarised, light settings) and 44 s (384 k-points) on 16 vCPUs (Intel Xeon).", "The learned potential PET-OMat, finite-difference Hessian to precondition DFT's relaxation, 2 runs (8 atoms): 9 s each on 4 vCPUs (Intel Xeon).", "VASP, rVV10 relaxation, 2 runs (8 atoms, 4 steps): 80 s (180 k-points) and 1.9 min (384 k-points) on 16 vCPUs (Intel Xeon).", "VASP, rVV10 single point with band energies (8 atoms, 384 k-points, bands at 100 k-points): 43 s on 16 vCPUs (AMD EPYC).", "Together these used 82 vCPU-minutes."]}}